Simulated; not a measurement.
{"formula": "CuSbSe2", "space_group": "Pnma", "property": "point defect", "of": {"defect": "interstitial H"}, "method": {"name": "DD-RSH-CAM supercell at one k-point, with the atoms held where r²SCAN+rVV10 left them after a search in PBEsol, and corrected for its size", "program": "VASP 6.6.1, with our DFT code for the band gap and the permittivities, and pydefect 0.10.1 for the correction", "known_error": "Hydrogen's levels were 0.13 eV from measured ones on average in eight semiconductors."}, "notes": ["Charges from +1 to −1 were calculated, in a supercell of 64 atoms whose images lie 10.2 Å apart. There, at one mean-value k-point, away from Γ, VASP relaxed 13 defect structures with PBEsol, and then, with r²SCAN+rVV10, the best at each charge that the defect held. A relaxation stops, often at its first step in the second functional, once it is predicted to gain under 4 meV more in the first or 8 meV in the second, and that gain is counted. One that runs out of steps may have up to 50 meV left. The size correction (after Kumagai and Oba) uses a static permittivity of 16 to 55 by axis.", "Only its likeliest places were calculated, so a lower one may have been missed. Only the nearest neighbours are listed, so longer bonds may be left out.", "The remaining notes are on the crystal's structure and ground state.", "r²SCAN+rVV10 puts Cu's and Ag's filled d levels too high, so such a compound's gap is typically 0.6 to 1.1 eV too narrow, and can close."], "structure": {"cell": {"a": 6.347, "b": 3.969, "c": 14.923}, "sites": [["Cu", "4c", 0.2462, 0.25, 0.1716], ["Sb", "4c", 0.2749, 0.25, 0.9404], ["Se", "4c", 0.1213, 0.25, 0.3236], ["Se", "4c", 0.3756, 0.25, 0.5972]], "relaxed_in": "r²SCAN+rVV10", "starting_structure": "a calculated one from the Materials Project"}, "values": {"host_band_gap_eV": 1.31, "stable_charges": [1, -1], "transition_levels": [{"charges": "+1/-1", "above_valence_band_eV": 0.7, "below_conduction_band_eV": 0.61}]}, "ground_state": {"method": "r²SCAN+rVV10", "program": "our DFT code", "energy_above_hull_meV_per_atom": 0, "magnetic_order": "none"}, "notes_on_the_results": {"notes": ["VASP then ran DD-RSH-CAM on two of the defect's structures and on the perfect cell, with the atoms held. Those are the states that were stable in r²SCAN or might become so, and the hybrid hasn't tested any other charge. The valence-band top is the perfect cell's highest level, moved by r²SCAN's step from its k-point to the true top, and the gap of 1.3 eV is DD-RSH-CAM's by our DFT code. These values leave out spin–orbit coupling, which narrows the ground state's gap by 0.04 eV. DD-RSH-CAM's share of exact exchange falls from 100% at short range to 6% at long range, which is the inverse of the crystal's electronic permittivity, and is half way between at 0.4 Å. In our tests DD-RSH-CAM gives Cu₂O its measured gap, but makes those of CuCl, CuBr and CuI 0.5 to 0.8 eV too wide.", "As the Fermi level rises through the gap, the defect's charge goes from +1 to −1. (+1/−1) lies 0.70 eV above the valence-band top and 0.61 eV below the conduction-band bottom. It takes more than one electron at once (negative U), and there the charge 0 lies 0.60 eV higher by a hydrogen-like estimate.", "Counting from the valence-band top, the study from r²SCAN+rVV10's energies, in HSE06's gap of 1.2 eV, has (+1/−1) at 0.63 eV. That puts (+1/−1) 0.58 eV below HSE06's conduction-band bottom.", "At a charge of +1, it has 1 Se at 1.52 Å and 1 Cu at 1.79 Å. At a charge of −1, it has 1 Sb at 1.85 Å and 1 Se at 2.24 Å."]}, "run_times": {"this_property": ["Our DFT code, r²SCAN DFPT permittivity and Born charges with their ground state (16 atoms, 72 k-points, 200-point k-mesh for the density and further k-points of its own for the field's response): 4.7 min on 16 vCPUs (AMD EPYC).", "Our DFT code, RPA@r²SCAN dielectric matrix at one q-point with its ground state (16 atoms, 4 k-points, 1,568 empty bands, 150 eV screening cutoff): 78 s on 16 vCPUs (AMD EPYC).", "Our DFT code, DD-RSH-CAM single point (16 atoms, 64 k-points): 4.2 min on 32 vCPUs (AMD EPYC).", "Our DFT code, DD-RSH-CAM's screened stand-in single point with band energies (16 atoms, 64 k-points, bands at 3 k-points): 4.0 min on 32 vCPUs (AMD EPYC).", "Our DFT code, r²SCAN single point, 2 runs (16 atoms): 11 s (24 k-points) and 31 s (112 k-points) on 4 vCPUs (AMD EPYC).", "Our DFT code, r²SCAN single point with band energies, 3 runs (16 atoms, 72 k-points): from 9 s (bands at 32 k-points) to 17 s (bands at 95 k-points) on 16 vCPUs (AMD EPYC), summing to 36 s.", "Our DFT code, r²SCAN single point with band energies, 2 runs (16 atoms): 22 s (72 k-points, bands at 6 k-points) and 24 s (64 k-points, bands at 4 k-points) on 4 vCPUs (AMD EPYC).", "Our DFT code, HSE06 single point with band energies (16 atoms, 64 k-points, bands at 3 k-points): 3.3 min on 32 vCPUs (AMD EPYC).", "Our DFT code, HSE06 single point (16 atoms, 64 k-points): 2.2 min on 32 vCPUs (AMD EPYC).", "Our DFT code, r²SCAN DFPT Γ-point phonons, permittivity and Born charges with their ground state (16 atoms, 72 k-points, 200-point k-mesh for the density and further k-points of its own for the field's response): 6.0 min on 16 vCPUs (AMD EPYC).", "pydefect, finite-size charge corrections, 15 runs: 2 to 3 s each on 4 vCPUs (AMD EPYC), summing to 40 s.", "Its runs, timed or not, include those on the perfect crystal, and the semilocal search for the defect's structures."]}}